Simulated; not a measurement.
{"formula": "Ti2Co3Si", "space_group": "P6_3/mmc", "property": "orbital make-up of the electronic states", "method": {"name": "r²SCAN, with Löwdin's projections of the states", "program": "our DFT code", "known_error": "In our tests on 61 crystals, our DFT code and VASP agreed within 0.05 eV on a centre and 1 point on a share nine times in ten, but another choice of orbitals often changes a share by 10 to 60% of itself, and typically moves a centre by 0.1 eV, or by 0.3 for an early metal's d and 0.7 for a metal's p."}, "notes": ["Our DFT code projects the states on free atoms' orbitals, made orthogonal by Löwdin's method, and our own script averages over energy, so counts and shares are approximate.", "A shell's centre is the mean energy of the middle 80% of its filled states, over all its element's atoms, and its marks are the means around their 10% and 90% points. Its count includes its share of the bonds, so a formally empty shell has one too.", "Energies are from the Fermi level, and states are counted down to −12 eV, or −17 for Ti 3d and Si 3p. A shell may have gaps between its marks, so its centre is a mean and needn't be a level. Weight in a distant band can pull a mark far out, and the centre too.", "Densities of states are of both spins, and are converged to about 5%, except beside narrow peaks and in dips. Those at the Fermi level are averaged over about 0.1 eV, so beside a steep edge they take in its tail.", "The rest of the states lies in shells that aren't named, such as most elements' outer s, or in no orbital, as between the atoms. Most metals' empty p shells aren't projected on, so their neighbours' counts and shares take in part of that weight.", "The remaining notes are on the crystal's structure and ground state.", "r²SCAN puts the magnetic metals Cr, Fe and Co too low in energy beside many of their compounds, so one that has been made can seem unstable, most of all where that element is among its competing phases."], "caution": "The crystal's structure or ground state is in some doubt; see the notes after the results.", "values": {"filled_shells": {"Ti 3d": {"electrons_per_atom": 2.9, "centre_eV": -2.17, "lower_mark_eV": -4.6, "upper_mark_eV": -0.4}, "Co 3d": {"electrons_per_atom": 7.9, "centre_eV": -2.07, "lower_mark_eV": -3.9, "upper_mark_eV": -0.5}, "Si 3p": {"electrons_per_atom": 3.2, "centre_eV": -4.27, "lower_mark_eV": -6.3, "upper_mark_eV": -1.2}}, "states_at_the_fermi_level_per_eV_per_atom": 0.89, "mean_states_per_eV_per_atom_in_ranges_from_the_fermi_level": {"−1.5 to 0 eV": 1.14, "−0.3 to 0 eV": 0.96, "0 to 0.3 eV": 0.8, "0 to 1.5 eV": 1.01}, "shares_at_the_fermi_level_percent": {"Co 3d": 49, "Ti 3d": 35, "Si 3p": 6, "the rest": 10}, "states_at_the_fermi_level_per_eV_per_atom_of_its_element": {"Ti 3d": 0.94, "Co 3d": 0.87, "Si 3p": 0.34}}, "structure": {"cell": {"a": 4.785, "c": 7.295}, "sites": [["Ti", "4f", "1/3", "2/3", 0.061], ["Co", "6h", 0.8291, 0.6582, 0.25], ["Si", "2a", 0, 0, 0]], "relaxed_in": "r²SCAN", "starting_structure": "a calculated one from the Open Quantum Materials Database"}, "ground_state": {"method": "r²SCAN", "program": "our DFT code", "energy_above_hull_meV_per_atom": 94, "magnetic_order": "ferromagnetic", "kind_of_order_is_decided_in_this_method": false}, "notes_on_the_results": {"notes": ["Within 1.5 eV of the Fermi level the density of states, per eV and atom and averaged over about 0.1 eV, is highest (1.84) at −0.70 eV. It stays above half of that from −1.03 to −0.03 eV. Within 1.5 eV of the Fermi level it is lowest (0.38) at the upper end of that range.", "The remaining notes are on the crystal's structure and ground state.", "The magnetic order is undecided, since the lowest states are too close to rank with confidence. DFT often gives a metal weak moments that the real one lacks, so this one's may not be real."]}, "run_times": {"this_property": ["Our DFT code, r²SCAN single point with density of states, 2 runs (12 atoms, 2,304-point k-mesh for the density of states, spin-polarised): 37 s (405 k-points) and 81 s (1,352 k-points) on 16 vCPUs (AMD EPYC)."]}}